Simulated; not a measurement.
{"material": "Im-3m Cr(100) on Pmmn Cu₃Al(001)", "family": "joints between two conductors", "design": {"substrate": "Cu3Al", "film": "Cr", "fit": 1}, "method": "One abrupt interface between two stoichiometric slabs in vacuum, at 0 K, with the film strained to the substrate. Indices are on the axes of each space group's standard setting. Each crystal was relaxed beforehand in r²SCAN+rVV10 in VASP. The learned potential PET-MAD ranked its faces and endings, and with D3 chose the arrangement, and but for magnetic metals and some other magnets set the film's thinning and inner displacements and each slab's far face, which DFT holds as they are. r²SCAN+rVV10 in our DFT code (PAW, 480 eV, dipole correction) relaxed up to 6 Å on each side of the interface, and the same atoms of each slab alone, for up to three pairs of endings. The values are those of the pair with the highest work of separation less the cost of its two cuts, which is the potential's less what the bare slabs gain in DFT.", "check_against_measurements": {"summary": "The works were compared with published values for 30 pairs. The 6 pairs of solid elements, whose values rest on estimated surface energies, were 0.27 J/m² off (root mean square), but the 24 of a metal on a carbide, nitride or boride, mostly measured as liquid drops and then raised by 28% (the median by which the solid metals' calculated surface energies exceed their liquids' measured surface tensions), were 1.3 J/m² too high on average, and their differences hardly beat predicting none (1.15 against 1.26 J/m²). The work functions of 41 faces, nearly all of elements, were 0.31 eV off, and 0.11 eV too low on average. Works between other compounds, and the distance, are unchecked. About a fifth of the library was added after this comparison: most of its magnets, ordered alloys and semimetals, every crystal of over 24 atoms, and those with Pr, Nd or a noble gas.", "properties": {"work of separation": {"bar": "missed, with an error in a change of 1.18 J/m², against a bar of 0.45 and 1.44 for predicting no change", "least_change_taken_as_resolved": "1.45 J/m²"}, "contact potential": {"bar": "missed, with an error in a change of 0.41 eV, against a bar of 0.30 and 0.82 for predicting no change", "least_change_taken_as_resolved": "0.45 eV"}}}, "warnings": ["r²SCAN makes chromium's moments several times too large, and its real order is a spin-density wave, so these values needn't be real chromium's.", "Chromium's calculated lattice constant is 2.3% over the measured one, so the strains aren't real chromium's.", "Nothing tests how far the two crystals would react in time, or whether this interface could be grown. Other faces, endings or oxygen contents can give very different values."], "substrate": {"formula": "Cu3Al", "space_group": "Pmmn", "lattice_lengths_A": [4.175, 5.096, 4.498], "face": "(001)", "cells_in_the_ending": 1, "outer_planes_before_relaxing": "Cu₂, CuAl at 0.8 Å, CuAl at 2.3 Å", "on_the_relaxed_bare_face": "each element's outermost atom lies at a depth of 0.0 Å for Cu and 0.6 Å for Al", "bare_work_function_eV": 4.82}, "film": {"formula": "Cr", "space_group": "Im-3m", "lattice_lengths_A": [2.951, 2.951, 2.951], "face": "(100)", "cells_in_the_ending": 1, "outer_planes_before_relaxing": "Cr, Cr at 1.5 Å, Cr at 3.0 Å", "space_group_note": "The group is that without the spins. The cell was relaxed in a magnetic order of lower symmetry.", "note": "The lattice lengths are the unstrained crystal's, and the bare levels the strained film's.", "bare_work_function_eV": 3.81}, "fit": "7 cells of Cr(100) on 3 of Cu₃Al(001), with [021] along [110], in 63.8 Å² and 128 atoms; the film is strained by +4.9% and −0.2% in the plane and −2.6% along its normal", "values": {"work_of_separation_J_per_m2": 2.81, "shortest_distance_across_A": 2.37, "contact_potential_eV": -1.01}, "standard_errors": {}, "definitions": {"work_of_separation_J_per_m2": "The energy to part the interface into two relaxed slabs, with the film still strained.", "shortest_distance_across_A": "The shortest distance between an atom of the substrate and one of the film.", "contact_potential_eV": "The film's work function less the substrate's, on the bare faces that join."}, "search": ["the learned potential PET-MAD, with D3's dispersion, relaxed 32 placings of 2 pairs of endings, and has a work of separation of 3.79 J/m² for this one", "Cu₃Al ends, before relaxing and in one cell of its face, in Cu₂, CuAl at 0.8 Å, CuAl at 2.3 Å", "Cr ends, before relaxing and in one cell of its face, in Cr, Cr at 1.5 Å, Cr at 3.0 Å", "the potential has no spin, and was given V in place of Cr", "in the search, magnetic Cr kept its bulk's structure throughout"], "other_endings": ["in the same DFT with Cu₃Al ending in CuAl, Cu₂ at 0.8 Å, Cu₂ at 2.2 Å, which ranks 0.09 J/m² behind: contact potential −0.70 eV and work of separation 2.74 J/m², with a bare work function of 4.51 eV for Cu₃Al and Cr–Cu nearest across (its joined cell's furthest atom, of Al, moved 0.59 Å)"], "bonding": "shortest distance across 2.37 Å (Cr–Cu, the film's atom first); contacts within 1.17 times their covalent radii and 0.7 Å of both atoms' shortest: Cr–Cu 40.7 per nm² at 2.37–3.16 Å, Cr–Al 4.7 per nm² at 2.64–2.76 Å", "magnetism": ["bulk Cr is antiferromagnetic, with 2.7 µB on Cr, which came lowest from 3 collinear starts in VASP's r²SCAN before it was relaxed, by 293 meV for each magnetic atom; longer and non-collinear orders weren't tried, and the real crystal's may differ", "in our DFT code's spheres, which differ from VASP's, its magnetic atoms nearest the interface have 2.8 to 3.1 µB on Cr, against 3.3 to 3.4 µB on Cr at the bare face; inside the slab they have 2.6 µB on Cr", "Cr's cells are counted as magnetic ones, and its slab's moments needn't cancel", "with spins started as in the bulk, the joined cell has −1.4 µB, and its parts 0.0"], "moments_of_the_structures_atoms_bohr_magnetons": [0.0, 0.0, 0.0, 0.0, -0.0, 0.0, 0.0, 0.0, 0.0, 0.0, 0.0, 0.0, 0.0, 0.0, 0.0, 0.0, 0.0, 0.0, -0.01, 0.0, -0.03, 0.01, 0.07, 0.06, 0.0, 0.0, 0.0, 0.0, 0.0, 0.0, 0.0, 0.0, 0.0, 0.0, 0.0, 0.0, -0.0, 0.0, 0.0, 0.0, -0.0, 0.0, -0.01, -0.0, -0.01, 0.01, 0.06, 0.03, 0.0, 0.0, 0.0, 0.0, -0.0, 0.0, 0.0, 0.0, 0.0, 0.0, 0.0, 0.0, -0.0, 0.0, 0.0, 0.0, 0.0, -0.0, -0.01, 0.0, -0.02, 0.05, 0.02, 0.05, -3.32, 2.71, -2.53, 2.63, -2.64, 2.68, -2.62, 3.06, -3.32, 2.71, -2.53, 2.62, -2.6, 2.62, -2.45, 2.81, -3.33, 2.71, -2.54, 2.62, -2.64, 2.64, -2.6, 2.81, -3.32, 2.71, -2.53, 2.64, -2.65, 2.7, -2.69, 3.06, -3.33, 2.71, -2.54, 2.63, -2.64, 2.66, -2.55, 2.85, -3.32, 2.71, -2.54, 2.62, -2.62, 2.6, -2.52, 2.85, -3.32, 2.71, -2.53, 2.63, -2.65, 2.67, -2.66, 3.01], "structure": {"cell_A": [[4.175, 5.096, 0.0], [-8.35, 5.096, 0.0], [0.0, 0.0, 38.4]], "symbols": "Cu Cu Cu Al Al Cu Cu Cu Cu Cu Cu Al Al Cu Cu Cu Cu Cu Cu Al Al Cu Cu Cu Cu Cu Cu Al Al Cu Cu Cu Cu Cu Cu Al Al Cu Cu Cu Cu Cu Cu Al Al Cu Cu Cu Cu Cu Cu Al Al Cu Cu Cu Cu Cu Cu Al Al Cu Cu Cu Cu Cu Cu Al Al Cu Cu Cu Cr Cr Cr Cr Cr Cr Cr Cr Cr Cr Cr Cr Cr Cr Cr Cr Cr Cr Cr Cr Cr Cr Cr Cr Cr Cr Cr Cr Cr Cr Cr Cr Cr Cr Cr Cr Cr Cr Cr Cr Cr Cr Cr Cr Cr Cr Cr Cr Cr Cr Cr Cr Cr Cr Cr Cr", "substrate_atoms": 72, "positions_from_the_learned_potential_A": [[-2.09, 6.36, 7.39], [-6.26, 3.83, 7.39], [-4.18, 5.09, 7.99], [-4.18, 7.64, 7.91], [-2.09, 5.1, 9.53], [-2.09, 7.64, 9.55], [-4.18, 6.38, 10.24], [-4.18, 8.91, 10.24], [-2.09, 6.37, 11.72], [-2.09, 8.92, 11.72], [-4.18, 5.1, 12.45], [-4.18, 7.64, 12.46], [-2.09, 5.1, 13.91], [-2.09, 7.64, 13.93], [-4.17, 6.36, 14.67], [-4.18, 8.92, 14.65], [-2.09, 6.35, 16.18], [-2.1, 8.91, 16.15], [-4.15, 5.12, 16.95], [-4.19, 7.65, 16.85], [-2.2, 5.01, 18.66], [-2.37, 7.51, 18.41], [-4.46, 6.21, 19.4], [-4.11, 9.07, 19.4], [-6.26, 6.36, 7.39], [2.09, 3.83, 7.39], [-4.18, 10.19, 7.99], [-0.0, 2.55, 7.91], [-6.26, 5.1, 9.53], [-6.26, 7.64, 9.55], [-0.0, 1.28, 10.24], [-0.0, 3.81, 10.24], [-6.26, 6.37, 11.72], [2.09, 3.82, 11.72], [0.0, 0.0, 12.45], [-0.0, 2.55, 12.46], [-6.26, 5.1, 13.91], [2.09, 2.55, 13.93], [0.0, 1.25, 14.66], [-0.01, 3.78, 14.62], [-6.26, 6.38, 16.12], [2.08, 3.84, 16.13], [4.12, 5.08, 16.88], [0.0, 2.46, 16.88], [-6.37, 5.14, 18.25], [-6.08, 7.82, 18.33], [0.46, 1.62, 19.41], [0.1, 3.94, 18.72], [2.09, 6.36, 7.39], [-2.09, 3.83, 7.39], [-0.0, 5.09, 7.99], [-4.18, 2.55, 7.91], [2.09, 5.1, 9.53], [-2.09, 2.55, 9.55], [-0.0, 6.38, 10.24], [-4.18, 3.81, 10.24], [-2.09, 1.28, 11.72], [-2.09, 3.82, 11.72], [-0.0, 5.1, 12.45], [0.0, 7.64, 12.46], [2.09, 5.1, 13.91], [-2.09, 2.55, 13.93], [-0.01, 6.39, 14.6], [-4.17, 3.87, 14.66], [-2.09, 1.3, 16.15], [-2.07, 3.83, 16.19], [0.02, 5.09, 16.64], [-4.16, 2.61, 16.75], [2.18, 5.28, 18.47], [-2.19, 2.54, 19.42], [-0.12, 6.34, 18.64], [-4.59, 3.63, 19.02], [0.73, 1.78, 31.01], [-5.83, 7.97, 29.57], [0.73, 1.78, 28.14], [-5.83, 7.97, 26.7], [0.73, 1.78, 25.26], [-5.83, 7.97, 23.82], [0.73, 1.78, 22.39], [-5.83, 7.97, 20.95], [-2.25, 2.51, 31.01], [-0.46, 3.6, 29.57], [-2.25, 2.51, 28.14], [-0.46, 3.6, 26.7], [-2.25, 2.51, 25.26], [-0.46, 3.6, 23.82], [-2.25, 2.51, 22.39], [-0.46, 3.6, 20.95], [-5.23, 3.24, 31.01], [-3.44, 4.33, 29.57], [-5.23, 3.24, 28.14], [-3.44, 4.33, 26.7], [-5.23, 3.24, 25.26], [-3.44, 4.33, 23.82], [-5.23, 3.24, 22.39], [-3.44, 4.33, 20.95], [-4.04, 9.06, 31.01], [-6.43, 5.06, 29.57], [-4.04, 9.06, 28.14], [-6.43, 5.06, 26.7], [-4.04, 9.06, 25.26], [-6.43, 5.06, 23.82], [-4.04, 9.06, 22.39], [-6.43, 5.06, 20.95], [1.33, 4.7, 31.01], [-1.06, 0.69, 29.57], [1.33, 4.7, 28.14], [-1.06, 0.69, 26.7], [1.33, 4.7, 25.26], [-1.06, 0.69, 23.82], [1.33, 4.7, 22.39], [-1.06, 0.69, 20.95], [-1.66, 5.42, 31.01], [0.13, 6.52, 29.57], [-1.66, 5.42, 28.14], [0.13, 6.52, 26.7], [-1.66, 5.42, 25.26], [0.13, 6.52, 23.82], [-1.66, 5.42, 22.39], [0.13, 6.52, 20.95], [-4.64, 6.15, 31.01], [-2.85, 7.24, 29.57], [-4.64, 6.15, 28.14], [-2.85, 7.24, 26.7], [-4.64, 6.15, 25.26], [-2.85, 7.24, 23.82], [-4.64, 6.15, 22.39], [-2.85, 7.24, 20.95]], "relaxed_positions_A": [[-2.09, 6.36, 7.39], [-6.26, 3.83, 7.39], [-4.18, 5.09, 7.99], [-4.18, 7.64, 7.91], [-2.09, 5.1, 9.53], [-2.09, 7.64, 9.55], [-4.18, 6.38, 10.24], [-4.18, 8.91, 10.24], [-2.09, 6.37, 11.72], [-2.09, 8.92, 11.72], [-4.18, 5.1, 12.45], [-4.18, 7.64, 12.46], [-2.09, 5.1, 13.91], [-2.09, 7.64, 13.93], [-4.16, 6.37, 14.69], [-4.18, 8.92, 14.68], [-2.09, 6.35, 16.19], [-2.11, 8.91, 16.13], [-4.16, 5.11, 16.95], [-4.19, 7.65, 16.91], [-2.2, 5.0, 18.63], [-2.28, 7.54, 18.4], [-4.39, 6.26, 19.34], [-4.13, 9.02, 19.35], [-6.26, 6.36, 7.39], [2.09, 3.83, 7.39], [-4.18, 10.19, 7.99], [-0.0, 2.55, 7.91], [-6.26, 5.1, 9.53], [-6.26, 7.64, 9.55], [0.0, 1.28, 10.24], [-0.0, 3.81, 10.24], [-6.26, 6.37, 11.72], [2.09, 3.82, 11.72], [0.0, 0.0, 12.45], [0.0, 2.55, 12.46], [-6.26, 5.1, 13.91], [2.09, 2.55, 13.93], [-0.01, 1.25, 14.68], [-0.01, 3.79, 14.65], [-6.26, 6.38, 16.12], [2.08, 3.84, 16.14], [4.13, 5.09, 16.91], [-0.03, 2.48, 16.89], [-6.34, 5.12, 18.25], [-6.16, 7.76, 18.33], [0.27, 1.49, 19.28], [0.09, 3.91, 18.81], [2.09, 6.36, 7.39], [-2.09, 3.83, 7.39], [0.0, 5.09, 7.99], [-4.18, 2.55, 7.91], [2.09, 5.1, 9.53], [-2.09, 2.55, 9.55], [0.0, 6.38, 10.24], [-4.18, 3.81, 10.24], [-2.09, 1.28, 11.72], [-2.09, 3.82, 11.72], [0.0, 5.1, 12.45], [0.0, 7.64, 12.46], [2.09, 5.1, 13.91], [-2.09, 2.55, 13.93], [-0.01, 6.39, 14.64], [-4.17, 3.86, 14.67], [-2.11, 1.3, 16.16], [-2.08, 3.83, 16.19], [0.0, 5.08, 16.7], [-4.17, 2.62, 16.8], [2.18, 5.24, 18.48], [-2.16, 2.55, 19.29], [-0.11, 6.34, 18.72], [-4.5, 3.67, 19.09], [0.73, 1.78, 31.16], [-5.83, 7.97, 29.72], [0.73, 1.78, 28.28], [-5.83, 7.97, 26.85], [0.74, 1.78, 25.35], [-5.83, 7.96, 23.86], [0.7, 1.76, 22.37], [-5.96, 7.97, 20.88], [-2.25, 2.51, 31.16], [-0.46, 3.6, 29.72], [-2.25, 2.51, 28.28], [-0.46, 3.6, 26.85], [-2.25, 2.51, 25.37], [-0.46, 3.6, 23.93], [-2.25, 2.51, 22.45], [-0.53, 3.59, 21.08], [-5.23, 3.24, 31.16], [-3.44, 4.33, 29.72], [-5.23, 3.24, 28.28], [-3.44, 4.33, 26.85], [-5.23, 3.25, 25.36], [-3.44, 4.35, 23.92], [-5.18, 3.26, 22.4], [-3.33, 4.37, 21.07], [-4.04, 9.06, 31.16], [-6.42, 5.06, 29.72], [-4.04, 9.06, 28.28], [-6.42, 5.06, 26.85], [-4.04, 9.06, 25.34], [-6.42, 5.06, 23.86], [-4.04, 9.05, 22.32], [-6.38, 5.05, 20.89], [1.33, 4.7, 31.16], [-1.05, 0.69, 29.72], [1.33, 4.7, 28.28], [-1.05, 0.69, 26.85], [1.33, 4.69, 25.37], [-1.06, 0.67, 23.91], [1.3, 4.68, 22.45], [-1.18, 0.65, 21.03], [-1.65, 5.42, 31.16], [0.14, 6.52, 29.72], [-1.65, 5.42, 28.28], [0.14, 6.52, 26.85], [-1.65, 5.43, 25.38], [0.14, 6.52, 23.93], [-1.62, 5.45, 22.46], [0.2, 6.54, 21.05], [-4.63, 6.15, 31.16], [-2.84, 7.24, 29.72], [-4.63, 6.15, 28.28], [-2.84, 7.24, 26.85], [-4.64, 6.16, 25.34], [-2.84, 7.26, 23.87], [-4.61, 6.18, 22.33], [-2.7, 7.26, 20.93]], "largest_force_eV_per_A": 0.079}, "run_times": ["structure search with the learned potential PET-MAD and D3 (128 atoms): 309 s on 16 vCPUs (AMD EPYC).", "r²SCAN+rVV10 relaxation of a slab in our DFT code, 5 runs (56 to 128 atoms): 55 to 3,788 s each on 16 vCPUs (AMD EPYC, Intel Xeon).", "r²SCAN+rVV10 single point of a slab in our DFT code, 2 runs (128 atoms): 446 to 473 s each on 60 vCPUs (Intel Xeon).", "r²SCAN+rVV10 single point of a slab in our DFT code, 3 runs (56 to 72 atoms): 140 to 288 s each on 16 vCPUs (Intel Xeon)."]}